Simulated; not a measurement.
{"formula": "RhIrZnSn", "space_group": "F-43m", "property": "Mössbauer parameters", "of": {"nucleus": "119Sn"}, "method": {"name": "r²SCAN", "program": "dft", "known_error": "In our tests its isomer shifts missed 27 measured ones by 0.12 mm/s on average, and its splittings were typically a quarter off, and too large for tin(II)."}, "notes": ["The parameters are for atoms at rest. Velocities are for the γ ray of 23.87 keV.", "The isomer shift is against CaSnO₃ or SnO₂, from the density at the nucleus by a straight line that is fitted to the measured shifts of 27 sites. How well it ranks similar crystals hasn't been tested.", "The values leave out spin–orbit coupling."], "structure": {"cell": {"a": 6.229}, "sites": [["Rh", "4a", 0, 0, 0], ["Ir", "4b", 0.5, 0.5, 0.5], ["Zn", "4c", 0.25, 0.25, 0.25], ["Sn", "4d", 0.75, 0.75, 0.75]], "relaxed_in": "r²SCAN", "starting_structure": "a calculated one from the Alexandria database"}, "values": {"sites": {"Sn": {"isomer_shift_mm_per_s": 1.09, "quadrupole_splitting_mm_per_s": 0}}}, "ground_state": {"method": "r²SCAN", "program": "dft", "energy_above_hull_meV_per_atom": 46, "magnetic_order": "none"}, "notes_on_the_results": {"notes": ["By Löwdin's projections, Sn's valence shell holds 1.33 s and 2.97 p electrons. These counts move charge from anions to cations, so they compare only between sites with like neighbours, and to about 0.03 electron. In a few test crystals an s electron was worth about +3.6 mm/s of shift, and a p electron −0.4."]}, "run_times": {"this_property": ["r²SCAN single point with electric field gradients, 2 runs (4 atoms): 18 s (19×19×19 k-mesh) and 38 s (25×25×25 k-mesh) on 4 vCPUs (AMD EPYC).", "r²SCAN single point (4 atoms, 15×15×15 k-mesh): 16 s on 4 vCPUs (AMD EPYC).", "Together these used 4.8 vCPU-minutes."]}}